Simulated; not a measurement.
{"formula": "Mg2MnTaO6", "space_group": "P1", "property": "phonon spectrum", "method": {"name": "harmonic phonons by finite displacements in r²SCAN+U", "program": "The DFT code for the forces and phonopy 4.13 for the dynamical matrices, with our own scripts for the force constants, their interpolation and the sums", "known_error": "In our tests of r²SCAN on magnetic insulators, mostly with a U, the highest optical frequency at Γ, without any longitudinal shift, was typically 1% from the measured one and at worst 35% (17 crystals), and the entropy, which lacks the spins' part, up to 22% too low (4). Those tests had phonopy's usual interpolation, and not this one, which hasn't been tested against measurement. It's least sure for the softest sound waves, which it can make too stiff or too soft, and so for the displacements, above all in layers, chains or molecules."}, "notes": ["The force constants are from frozen waves at 8 distinct wavevectors, on a superlattice that is at least 10 Å across.", "The LO–TO splitting is from Born charges and ε∞ found by perturbation theory with PBEsol+U, on the crystal as relaxed in PBEsol+U, with a U of 3.9 eV on Mn, so the longitudinal modes and the highest frequency are less sure than the rest.", "The optical frequencies at Γ are without the shift of the longitudinal modes.", "The sums over the modes are given whether or not the crystal survives to each temperature, and leave out anharmonicity, thermal expansion and the spins' part.", "An instability between the calculated wavevectors could be missed, as could a weak one to a uniform strain.", "The Debye temperature is that of a Debye spectrum with the same mean frequency, and can lie far from the usual one, which rests on the sound waves.", "Wavevectors q are in the reciprocal axes of the conventional cell.", "The values leave out spin–orbit coupling.", "The remaining notes are on the crystal's structure and ground state.", "In our tests on oxides, the gap in r²SCAN with a U missed measured ones by 0.5 eV on average, and was about as often too wide as too narrow.", "r²SCAN+U can choose the wrong magnetic order, or give one to a crystal that really has none."], "caution": "The crystal's structure or ground state is in some doubt; see the notes after the results.", "values": {"has_imaginary_modes": false, "highest_frequency_cm-1": 806, "optical_frequencies_at_gamma_cm-1": [162, 197, 219, 229, 244, 254, 275, 293, 302, 320, 338, 363, 371, 384, 405, 420, 439, 452, 467, 490, 516, 537, 562, 575, 610, 632, 787], "highest_longitudinal_frequency_at_gamma_cm-1": 795, "frequencies_at_zone_boundary_cm-1": {"q = (1/2, 1/2, 1/2)": [96, 121, 133, 161, 187, 217, 229, 248, 256, 280, 295, 304, 315, 323, 360, 371, 399, 408, 428, 457, 472, 479, 505, 511, 559, 574, 582, 638, 733, 785], "q = (0, 1/2, 0)": [98, 108, 151, 176, 194, 208, 226, 249, 262, 279, 297, 304, 309, 345, 359, 370, 386, 417, 430, 435, 463, 476, 505, 521, 560, 574, 591, 618, 725, 789], "q = (1/2, 0, 1/2)": [98, 121, 137, 170, 180, 229, 230, 246, 258, 275, 292, 306, 313, 325, 360, 374, 387, 404, 433, 463, 473, 491, 496, 516, 550, 556, 596, 646, 728, 782], "q = (0, 1/2, 1/2)": [101, 120, 136, 152, 189, 221, 239, 252, 256, 275, 299, 316, 331, 335, 355, 366, 388, 400, 420, 431, 458, 478, 495, 522, 553, 576, 609, 642, 732, 799], "q = (0, 0, 1/2)": [102, 114, 145, 156, 174, 215, 242, 256, 272, 288, 308, 320, 325, 343, 364, 384, 396, 398, 410, 423, 463, 472, 489, 540, 551, 575, 613, 636, 726, 802], "q = (1/2, 1/2, 0)": [106, 111, 140, 154, 185, 204, 220, 248, 270, 287, 297, 312, 333, 337, 344, 361, 378, 401, 412, 415, 454, 478, 495, 529, 551, 594, 599, 643, 733, 806], "q = (1/2, 0, 0)": [108, 118, 136, 158, 177, 207, 241, 255, 260, 288, 295, 324, 326, 340, 354, 377, 388, 394, 412, 442, 465, 470, 491, 522, 547, 558, 618, 657, 719, 800]}, "dispersion_cm-1": {"(ζ, 0, 0)": {"ζ = 0": [0, 0, 0, 164, 198, 224, 232, 254, 274, 285, 301, 308, 320, 346, 368, 380, 384, 412, 423, 445, 453, 477, 515, 534, 553, 566, 586, 632, 728, 791], "ζ = 1/4*": [69, 73, 117, 164, 188, 212, 233, 259, 267, 288, 292, 319, 329, 342, 358, 373, 386, 406, 420, 445, 456, 472, 502, 528, 553, 561, 602, 644, 723, 797], "ζ = 1/2": [108, 118, 136, 158, 177, 207, 241, 255, 260, 288, 295, 324, 326, 340, 354, 377, 388, 394, 412, 442, 465, 470, 491, 522, 547, 558, 618, 657, 719, 800]}, "(0, ζ, 0)": {"ζ = 0": [0, 0, 0, 162, 200, 220, 229, 253, 269, 283, 300, 317, 320, 342, 369, 380, 388, 413, 425, 447, 461, 474, 515, 524, 557, 575, 596, 610, 726, 792], "ζ = 1/4*": [74, 78, 116, 172, 192, 197, 235, 260, 274, 280, 294, 310, 320, 341, 357, 382, 394, 407, 426, 439, 463, 477, 505, 523, 562, 573, 593, 612, 729, 793], "ζ = 1/2": [98, 108, 151, 176, 194, 208, 226, 249, 262, 279, 297, 304, 309, 345, 359, 370, 386, 417, 430, 435, 463, 476, 505, 521, 560, 574, 591, 618, 725, 789]}, "(0, 0, ζ)": {"ζ = 0": [0, 0, 0, 166, 204, 224, 230, 245, 269, 275, 298, 319, 336, 353, 364, 375, 387, 406, 420, 449, 456, 483, 490, 529, 547, 570, 609, 631, 721, 794], "ζ = 1/4*": [64, 70, 114, 170, 189, 203, 240, 250, 273, 284, 300, 326, 332, 343, 365, 378, 388, 404, 418, 436, 465, 472, 487, 535, 549, 574, 610, 633, 724, 798], "ζ = 1/2": [102, 114, 145, 156, 174, 215, 242, 256, 272, 288, 308, 320, 325, 343, 364, 384, 396, 398, 410, 423, 463, 472, 489, 540, 551, 575, 613, 636, 726, 802]}}, "density_of_states": {"bin_width_cm-1": 50, "percent_of_modes": [0, 3, 7, 7, 8, 11, 11, 10, 9, 9, 6, 8, 4, 0, 3, 3, 0]}, "mean_frequency_cm-1": 381, "mean_frequency_by_element_cm-1": {"Mg": 324, "Mn": 277, "Ta": 176, "O": 451}, "debye_temperature_of_the_mean_frequency_K": 731, "widest_gap_cm-1": 54, "branch_groups": [{"branches": 28, "range_cm-1": [0, 657], "kinetic_energy_percent": {"O": 58, "Mg": 21, "Mn": 11, "Ta": 11}}, {"branches": 1, "range_cm-1": [711, 755], "kinetic_energy_percent": {"O": 91}}, {"branches": 1, "range_cm-1": [779, 806], "kinetic_energy_percent": {"O": 96}}], "zero_point_energy_meV_per_atom": 70.8, "vibrational_free_energy_meV_per_atom": {"50 K": 71, "100 K": 70, "200 K": 63, "298 K": 49, "600 K": -28, "1000 K": -185}, "vibrational_entropy_J_per_K_mol_atoms": {"50 K": 0.6, "100 K": 3.1, "200 K": 10.0, "298 K": 16.6, "600 K": 31.4, "1000 K": 43.5}, "isochoric_heat_capacity_J_per_K_mol_atoms": {"50 K": 1.7, "100 K": 6.1, "200 K": 14.2, "298 K": 18.6, "600 K": 23.0, "1000 K": 24.2}, "isochoric_specific_heat_at_298_K_J_per_g_K": 0.49, "mean_on_site_force_constant_N_per_m": {"Mg": 168, "Mn": 301, "Ta": 511, "O": 218}, "rms_displacement_along_one_axis_at_298_K_Å": {"Mg": 0.074, "Mn": 0.06, "Ta": 0.055, "O": 0.072}, "rms_displacement_along_one_axis_at_0_K_Å": {"Mg": 0.05, "Mn": 0.037, "Ta": 0.027, "O": 0.053}, "rms_displacement_by_axis_at_298_K_Å": {"Mg": {"a": 0.071, "b": 0.07, "c": 0.072}, "Mn": {"a": 0.057, "b": 0.059, "c": 0.055}, "Ta": {"a": 0.055, "b": 0.054, "c": 0.054}, "O": {"a": 0.07, "b": 0.069, "c": 0.071}}}, "structure": {"cell": {"a": 5.047, "b": 5.168, "c": 5.405, "alpha": 62.71, "beta": 89.7, "gamma": 61.67}, "sites": [["Mg", "1a", 0, 0, 0], ["Mg", "1a", 0.4957, 0.9979, 0.507], ["Mn", "1a", 0.2809, 0.429, 0.8741], ["Ta", "1a", 0.7842, 0.4231, 0.3769], ["O", "1a", 0.073, 0.2521, 0.1678], ["O", "1a", 0.1808, 0.2471, 0.6768], ["O", "1a", 0.4099, 0.5234, 0.1594], ["O", "1a", 0.5608, 0.526, 0.669], ["O", "1a", 0.7065, 0.8772, 0.2028], ["O", "1a", 0.8854, 0.9477, 0.6644]], "relaxed_in": "r²SCAN+U (U = 1.7 eV on Mn)", "starting_structure": "a calculated one from the Alexandria database"}, "ground_state": {"method": "r²SCAN+U", "program": "dft", "energy_above_hull_meV_per_atom": 44, "magnetic_order": "ferromagnetic", "kind_of_order_is_decided_in_this_method": false}, "notes_on_the_results": {"notes": ["For the interpolation, each force constant, apart from the dipoles' part, which is summed by Ewald's method, is shared among its pair's periodic images, with weights that fall as the seventh power of their distance, and the shares are then adjusted to meet Born and Huang's conditions of rotational invariance and zero stress. That leaves the modes at the superlattice's own wavevectors as they were calculated.", "The zone's boundary is listed only where a wave doubles the cell. The softest mode there has 74% of its kinetic energy on Ta, 14% on O and 12% on Mg. Ta moves furthest.", "The forces are those of its calculated ferromagnetic order at 0 K.", "The dispersion's lines are in the reciprocal axes of the conventional cell, and run from Γ up to the wave that doubles the primitive cell. A point with * is interpolated, which is least sure for the lowest branches, and can make a real mode imaginary, or an imaginary one real. At ζ = 0 the longitudinal modes have their shift for that direction.", "The remaining notes are on the crystal's structure and ground state.", "The magnetic order is undecided, since the lowest states are too close to rank with confidence.", "The gap depends on the order: in r²SCAN+U and on the same k-points, another state, with opposed spins and no net moment, has a gap that is 0.42 eV wider."]}, "run_times": {"this_property": ["r²SCAN+U single point, 280 runs (spin-polarised): from 9 s (10 atoms, 6×6×6 k-mesh) to 37 s (20 atoms, 108 k-points) on 16 vCPUs, summing to 1.8 h.", "PBEsol+U single point, 4 runs (10 atoms, spin-polarised): from 7 s (48 k-points, light settings) to 15 s (100 k-points) on 4 vCPUs (AMD EPYC), summing to 44 s.", "PBEsol+U single point (10 atoms, 392 k-points, spin-polarised): 14 s on 16 vCPUs (AMD EPYC).", "PBEsol+U search for the lowest filling of the orbitals, 2 runs (10 atoms, 3×3×3 k-mesh, spin-polarised, light settings): 6 to 8 s each on 4 vCPUs (AMD EPYC).", "PBEsol+U relaxation (10 atoms, 100 k-points, spin-polarised, 7 steps): 16 s on 16 vCPUs (AMD EPYC).", "PBEsol+U single point with band energies, 2 runs (10 atoms, 392 k-points, spin-polarised): 24 s (bands at 14 k-points) and 28 s (bands at 264 k-points) on 16 vCPUs (AMD EPYC).", "PBEsol+U DFPT permittivity and Born charges with their ground state (10 atoms, 6×6×6 k-mesh, further k-points of its own for the field's response, spin-polarised): 49 s on 16 vCPUs (AMD EPYC).", "phonopy, phonon spectrum and thermal properties from given force constants (10 atoms): 6 s on 4 vCPUs (AMD EPYC).", "phonopy, phonon spectrum and thermal properties from given force constants (10 atoms): 59 s on 1 vCPU (Intel Xeon).", "phonopy, phonon density of states from given force constants (10 atoms): 24 s on 1 vCPU (Intel Xeon).", "phonopy, phonon dispersion from given force constants (10 atoms): 1 s on 1 vCPU (Intel Xeon).", "Together these used 30 vCPU-hours."]}}